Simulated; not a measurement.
{"formula": "Ca3Ti2O7", "space_group": "I4/mmm", "property": "surface energy and band edges", "of": {"face": "(1 0 3)", "termination": "half a plane of O, with Ca at 0.18 Å beneath it as cut"}, "method": {"name": "r²SCAN on a slab", "program": "dft"}, "notes": ["The cut leaves half of one plane on each side, and a face that ends in a whole plane can have very different values.", "The cut breaks 32.2 Ca–O (2.55 to 2.73 Å) and 6.9 Ti–O (1.92 to 1.96 Å) bonds per nm², for the two new faces together.", "The slab is bare and stoichiometric. A learned potential (PET-OMat) chose its cut and starting positions, from which r²SCAN relaxed it, with its middle held.", "The remaining notes are on the crystal's structure and ground state.", "The gap in r²SCAN is typically 20 to 30% too narrow, by our tests."], "caution": "Some of these results are doubtful; see the notes after them.", "structure": {"cell": {"a": 3.842, "c": 19.48}, "sites": [["Ca", "2a", 0, 0, 0], ["Ca", "4e", 0, 0, 0.1851], ["Ti", "4e", 0, 0, 0.3993], ["O", "2b", 0, 0, 0.5], ["O", "4e", 0, 0, 0.3003], ["O", "8g", 0, 0.5, 0.0987]], "relaxed_in": "r²SCAN", "starting_structure": "a guess, made by putting other elements into another crystal's structure, and relaxing or resizing it with learned potentials", "slab": {"atoms": 144, "thickness_A": 19.8, "surface_cell": {"a": 3.84, "b": 22.63, "gamma": 90.0}}}, "values": {"surface_energy_J_per_m2": null, "ionisation_energy_eV": null, "electron_affinity_eV": null}, "ground_state": {"method": "r²SCAN", "program": "dft", "energy_above_hull_meV_per_atom": 47, "magnetic_order": "none"}, "notes_on_the_results": {"notes": ["More than 3.5 Å below the face, neighbouring atoms move 0.6 Å against each other as the slab relaxes, so it may no longer be a piece of this crystal. So its figures are unreliable, and none is given as a value.", "The remaining notes are on the crystal's structure and ground state.", "Another structure of this formula, one from the Materials Project in space group Cmc2_1, lies 36 meV per atom below the crystal."], "on_the_method": {"known_error": "None applies, since it gives no value."}}, "run_times": {"this_property": ["The learned potential PET-OMat, first guess at the structure, which DFT may not use (12 atoms): 9 s on 4 vCPUs (AMD EPYC).", "The learned potential PET-OMat, screening and relaxations of candidate slabs, 4 runs (at most 128 atoms): from 60 s (1 face) to 12 min (14 faces) on 16 vCPUs, summing to 17 min.", "r²SCAN single point, 11 runs: from 9 s (12 atoms, 108 k-points) to 84 s (36 atoms, 36 k-points, cell with vacuum) on 4 vCPUs (Intel Xeon), summing to 7.1 min.", "r²SCAN single point, 4 runs (cell with vacuum): from 37 s (72 atoms, 12 k-points) to 67 s (144 atoms, 6 k-points) on 16 vCPUs, summing to 3.3 min.", "r²SCAN relaxation in a fixed cell, 8 runs (cell with vacuum): from 10 s (24 atoms, 25 k-points, 5 steps) to 1.7 min (144 atoms, 5 k-points, 9 steps) on 16 vCPUs, summing to 4.1 min.", "r²SCAN single point with band energies, 4 runs (cell with vacuum): from 12 s (36 atoms, 36 k-points, bands at 23 k-points) to 2.3 min (144 atoms, 6 k-points, bands at 15 k-points) on 16 vCPUs (AMD EPYC), summing to 4.3 min.", "r²SCAN single point with band energies, 2 runs (12 atoms, bands at 1 k-point): 6 s (64 k-points) and 7 s (72 k-points) on 4 vCPUs (Intel Xeon).", "HSE06 single point, 4 runs: from 12 s (12 atoms, 72 k-points) to 2.3 min (72 atoms, 4 k-points, cell with vacuum) on 16 vCPUs, summing to 3.3 min.", "Together these used 9.1 vCPU-hours.", "These runs were for 4 cuts of its faces together."]}}